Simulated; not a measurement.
{"step": "MoOBr* → MoO* + Br*", "face": "Mo(321)", "about": "Part of a network of reactions for the thermal atomic layer deposition of Mo on itself. The slab was cut from the crystal at rev-vdW-DF2's lattice (a = 3.149 Å), and is 8.2 Å thick, with its lowest 45% of atoms held. It has narrow (110) terraces, between close-packed steps. In rev-vdW-DF2's tests of this slab with Cl, CO and an adatom, a finer k-mesh than the energies' moved an energy of adsorption by up to 0.02 eV (0.9%), a wider cell (where the site was the same) by 0.010 eV (0.5%), and more held layers by 0.007 eV (0.4%), where the percentages are of those energies' mean size.", "method": "Plane-wave PAW DFT in our DFT code. rev-vdW-DF2 made the structures and vibrations, from starts that learned potentials proposed, and r²SCAN+rVV10, optB88-vdW and RPBE are single points on those structures. optB88-vdW is close kin to rev-vdW-DF2, so their agreement shows little, and RPBE has no dispersion, so it binds large fragments too weakly. A star marks what is adsorbed. Each fragment is alone in its cell on a clean face, where a film that grows is crowded and rough. Energies are electronic, with no zero-point energy unless they say so. The slab is Mo66, with its lowest 30 atoms held, in a cell of 1.11 nm² by 25 Å, with a dipole correction. Its k-mesh is 2×2 shifted for structures and 3×3 for energies, which are extrapolated from a Gaussian smearing of 0.2 eV. Each energy had a search for lower electronic states. rev-vdW-DF2's also tested for a magnet, and the other methods have spin only where it found one. Wavenumbers are with the slab held still, so by the reduced mass the stretch of a bond to one of its atoms is too low, by up to about half where that atom is much the lighter. Reactants and products are each at their lowest found, and apart, from runs that aren't among those timed here. Atoms count as bonded within 1.22 times the sum of their covalent radii plus 0.1 Å, and hollows of different stacking aren't told apart.", "search": "The learned potential PET-MAD began 18 scans and 40 guesses with the bonds half made, and refined the lowest, which it also tried at 24 other places. Another learned potential climbed from 32 copies of the lowest tops. DFT tried 2 of the lowest paths, and a lower one may exist. Moves between sites and conformers are taken to be faster than the step. One calculator jumped between all these structures, which is the likely cause of any warning on its trajectory's energy.", "known_errors": ["Against 15 barriers of small molecules on Ru, Rh, Ir and NiAl, derived from measurements (three are those of functionals that match molecular beams, one of them RPBE), the mean absolute error was 0.41 eV (46% of the mean size) in rev-vdW-DF2, 0.50 (55%) in r²SCAN+rVV10, 0.35 (39%) in optB88-vdW and 0.16 (18%) in RPBE. On average rev-vdW-DF2 put the 7 from the gas 0.56 eV (77%) too low, the 5 splittings on the surface 0.29 eV (31%) too low and the 3 recombinations 0.28 eV (22%) too high. In rev-vdW-DF2, 29 differences between them of over 0.2 eV (0.87 on average) were 58% off, and 86% had the right sign. So rev-vdW-DF2 missed our pass mark (0.2 eV and 25%, with differences under 50% off and 85% right in sign). RPBE met it. Trends between faces are barely tested. No measured case had a halogen, a precursor or a large ligand, or was on Mo or a silicide.", "In all 26 whole reactions that were checked against tabulated enthalpies (of metal halides, carbonyls and RuO₄), all four methods put the way from the gaseous precursor to the film too far uphill, by a mean 1.6 to 1.9 eV a molecule (47% to 57% of the mean size). Their spread doesn't show this error, and how it's shared among the steps is unknown.", "A random 162 steps were searched again on PET-MAD alone, about three times as hard and from another seed. In rev-vdW-DF2 its top was over 0.1 eV lower (about 14% of a typical barrier) in 24, and that much higher in 11. Only 10 of the lower ones were converged saddles that lead to the products, and those were at most 0.5 eV lower.", "As a test of the program alone, VASP made r²SCAN+rVV10 single points on the same structures for 1099 steps of smaller fragments without spin. Its barriers differed from our DFT code's by a mean 0.004 eV (0.6% of their mean size), and by at most 0.03."], "outcome": "The top is a saddle that was converged on DFT's forces, with a negative curvature along its mode. DFT relaxations from its two sides gave the structures before and after it. Those could stop at 0.05 eV/Å, so either may be a shelf and no true minimum.", "top_above_the_reactants_eV": {"rev-vdW-DF2": 0.04, "r²SCAN+rVV10": 0.02, "optB88-vdW": 0.04, "RPBE": 0.04, "range": "0.02 eV, of values near zero (0.02 eV without RPBE)"}, "reaction_energy_eV": {"rev-vdW-DF2": -0.34, "r²SCAN+rVV10": -0.39, "optB88-vdW": -0.37, "RPBE": -0.47, "range": "0.13 eV, 33% of their mean size (0.05 eV without RPBE)", "signs": "agree"}, "rates": {"about": "By transition-state theory, at kT/h over the highest in free energy of the top and the two sides, with no tunnelling, diffusion or count of equivalent paths. Where two fragments meet, a constant is per site, and is to be multiplied by both coverages. The adsorbate's atoms vibrate harmonically on a rigid slab, with imaginary modes and those under 50 cm⁻¹ raised to that, which understates the entropy of what is loosely bound.", "°C": [200, 300, 400], "forward": {"rev-vdW-DF2_zero_point_change_to_the_top_eV": -0.01, "rev-vdW-DF2_prefactor_over_the_top_at_300_°C_per_s": "2.0e+12", "log10_rate_constant_per_s": {"rev-vdW-DF2": [12.0, 12.1, 12.1], "r²SCAN+rVV10": [12.2, 12.2, 12.2], "optB88-vdW": [12.0, 12.1, 12.1], "RPBE": [12.0, 12.1, 12.1], "range": [0.2, 0.1, 0.1], "range_without_RPBE": [0.2, 0.1, 0.1]}}, "backward": {"rev-vdW-DF2_zero_point_change_to_the_top_eV": -0.01, "rev-vdW-DF2_prefactor_over_the_top_at_300_°C_per_s": "2.2e+12", "log10_rate_constant_per_s": {"rev-vdW-DF2": [8.4, 9.1, 9.6], "r²SCAN+rVV10": [8.0, 8.8, 9.3], "optB88-vdW": [8.1, 8.9, 9.4], "RPBE": [7.0, 8.0, 8.6], "range": [1.4, 1.1, 1.0], "range_without_RPBE": [0.4, 0.3, 0.3]}}}, "in_rev-vdW-DF2": {"apart": {"MoOBr*": "Mo to 6 Mo; Br to 2 Mo; O to 2 Mo", "MoO*": "Mo to 6 Mo; O to 2 Mo", "Br*": "Br to 2 Mo"}, "along_the_path": {"before": {"eV_against_the_top_on_the_structures_mesh": -0.05, "parting_Mo1–Br2_Å": 2.66, "bonded": "Mo to 6 Mo; Br to 2 Mo; O to 2 Mo"}, "top": {"eV_against_the_top_on_the_structures_mesh": 0.0, "parting_Mo1–Br2_Å": 2.98, "bonded": "Mo to 6 Mo; Br to 3 Mo; O to 2 Mo"}, "after": {"eV_against_the_top_on_the_structures_mesh": -0.35, "parting_Mo1–Br2_Å": 5.21, "bonded": "Mo to 6 Mo; Br to 2 Mo; O to 2 Mo"}}, "at_the_top": {"bonds_to_the_slab_Å": {"Mo1–Mo(s)": [2.44, 2.61, 2.77, 2.97, 3.0, 3.07], "Br2–Mo(s)": [2.7, 2.72, 3.17], "O3–Mo(s)": [2.02, 2.08]}, "own_bonds_Å": {"Mo1–Br2": 2.98, "Mo1–O3": 2.03}, "bader_charge_e": -1.23, "bader_charges_e": {"Mo1": 0.41, "Br2": -0.55, "O3": -1.09}, "work_function_eV": {"clean": 4.45, "with_it": 4.45}, "d_band_centre_of_the_bonded_atoms_when_clean_eV": -0.18, "largest_move_of_a_slab_atom_Å": 0.15, "wavenumbers_cm-1": "48i 73 108 126 143 176 309 385 497", "structure_Å": "Mo1 0.00 0.00 0.77; Br2 2.48 1.20 1.90; O3 -1.52 -1.14 1.47; Mo(s) -0.93 0.17 -1.48; Mo(s) 1.12 -1.73 -1.42; Mo(s) 2.04 0.68 -0.71; Mo(s) -0.01 2.57 -0.72; Mo(s) -2.95 -0.61 0.14; Mo(s) -0.87 -2.53 0.07; Mo(s) 5.03 1.15 0.03; Mo(s) 2.95 3.13 0.04"}}, "run_times": ["a search for a fragment's poses with the learned potential PET-MAD (69 atoms): 299 s on 16 vCPUs (AMD EPYC).", "a search for a step's saddles with the learned potential PET-MAD (69 atoms): 428 s on 16 vCPUs (AMD EPYC).", "rev-vdW-DF2 search for a saddle and its ends in our DFT code, with the learned potential PET-MAD choosing the steps, 2 runs (69 atoms): 788 to 845 s each on 16 vCPUs (AMD EPYC, Intel Xeon).", "rev-vdW-DF2 relaxation of a slab in our DFT code (66 atoms): 29 s on 16 vCPUs (AMD EPYC).", "rev-vdW-DF2 single point on a slab in our DFT code, with a search for lower electronic states, 3 runs (66 to 69 atoms): 16 to 430 s each on 16 vCPUs (AMD EPYC, Intel Xeon).", "r²SCAN+rVV10 single point on a slab in our DFT code, with a search for lower electronic states, 2 runs (66 to 69 atoms): 117 to 127 s each on 16 vCPUs (AMD EPYC).", "optB88-vdW single point on a slab in our DFT code, with a search for lower electronic states, 2 runs (66 to 69 atoms): 36 to 65 s each on 16 vCPUs (AMD EPYC).", "RPBE single point on a slab in our DFT code, with a search for lower electronic states, 2 runs (66 to 69 atoms): 34 to 49 s each on 16 vCPUs (AMD EPYC).", "searches for saddles and their ends with a learned potential, and not DFT (69 atoms): 22 s on one shared H100.", "rev-vdW-DF2 force constants of an adsorbate by finite differences in our DFT code (69 atoms): 217 s on 16 vCPUs (AMD EPYC)."]}